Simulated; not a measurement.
{"formula": "BaCa2O3", "space_group": "P-3m1", "property": "infrared spectrum", "method": {"name": "r²SCAN, from the harmonic vibrations at Γ and the Born charges", "program": "dft", "known_error": "In our tests of r²SCAN on 200 measured infrared and Raman lines of 41 crystals, half of the frequencies were within 1.6% and nine in ten within 7%, soft ones worst, but no intensity was compared with a measurement."}, "notes": ["By symmetry, the optical modes are 2A1g + 2Eg, seen in Raman spectra alone; and 3A2u + 3Eu, seen in infrared spectra alone.", "Only a few kinds of bond are examined in naming a mode's motion, so it may also stretch others.", "The lines are at their harmonic, transverse frequencies. Stability away from Γ wasn't calculated. Intensities are areas, averaged over directions and for a mole of the formula as it's written. A relative one has the largest as 100, and is null where symmetry forbids the line. Brackets give the direction of the field that is absorbed. Only the main shares of the kinetic energy are given.", "The remaining notes are on the crystal's structure and ground state.", "The gap in r²SCAN is typically 20 to 30% too narrow, by our tests."], "values": {"infrared_active_lines": 6, "strongest_line_cm-1": 211, "its_intensity_km_per_mol": 2586, "total_intensity_km_per_mol": 4383, "highest_polar_longitudinal_frequency_cm-1": 515, "lines": [{"frequency_cm-1": 81, "symmetry": "Eu (⊥ c)", "relative_intensity": 4, "raman_active": false, "kinetic_energy": "Ba 48%, Ca 39%"}, {"frequency_cm-1": 140, "symmetry": "Eg", "relative_intensity": null, "raman_active": true, "kinetic_energy": "Ca 91%"}, {"frequency_cm-1": 180, "symmetry": "A2u (∥ c)", "relative_intensity": 23, "raman_active": false, "kinetic_energy": "O 53%, Ba 39%"}, {"frequency_cm-1": 211, "symmetry": "Eu (⊥ c)", "relative_intensity": 100, "raman_active": false, "kinetic_energy": "O 73%, Ca 27%", "motion": "stretches Ca–O"}, {"frequency_cm-1": 245, "symmetry": "A2u (∥ c)", "relative_intensity": 36, "raman_active": false, "kinetic_energy": "Ca 57%, O 38%", "motion": "stretches Ca–O"}, {"frequency_cm-1": 252, "symmetry": "Eg", "relative_intensity": null, "raman_active": true, "kinetic_energy": "O 91%", "motion": "stretches Ca–O"}, {"frequency_cm-1": 265, "symmetry": "Eu (⊥ c)", "relative_intensity": 7, "raman_active": false, "kinetic_energy": "O 96%", "motion": "stretches Ca–O"}, {"frequency_cm-1": 282, "symmetry": "A1g", "relative_intensity": null, "raman_active": true, "kinetic_energy": "Ca 81%, O 19%"}, {"frequency_cm-1": 463, "symmetry": "A2u (∥ c)", "relative_intensity": 0, "raman_active": false, "kinetic_energy": "O 91%", "motion": "stretches Ca–O"}, {"frequency_cm-1": 490, "symmetry": "A1g", "relative_intensity": null, "raman_active": true, "kinetic_energy": "O 81%, Ca 19%"}]}, "structure": {"cell": {"a": 3.546, "c": 8.839}, "sites": [["Ba", "1a", 0, 0, 0], ["Ca", "2d", "1/3", "2/3", 0.3474], ["O", "1b", 0, 0, 0.5], ["O", "2d", "1/3", "2/3", 0.8047]], "relaxed_in": "r²SCAN", "starting_structure": "a calculated one from the Open Quantum Materials Database"}, "ground_state": {"method": "r²SCAN", "program": "dft", "energy_above_hull_meV_per_atom": 88, "magnetic_order": "none"}, "notes_on_the_results": {"notes": ["The Born charges, as means over directions and each element's atoms, are 2.73 for Ba, 2.37 for Ca and −2.49 for O."]}, "run_times": {"this_property": ["r²SCAN DFPT Γ-point phonons, permittivity and Born charges with their ground state (6 atoms, 144 k-points, further k-points of its own for the field's response): 22 s on 4 vCPUs (Intel Xeon 6975P-C)."]}}